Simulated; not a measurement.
{"formula": "Fe10OF19", "space_group": "Amm2", "property": "band gap", "method": {"name": "HSE06, without phonons or spin–orbit coupling", "program": "dft", "known_error": "In our tests on 44 magnetic insulators of 3d metals, HSE06 missed the measured gap, mostly an edge of absorption, by 0.7 eV on average, and was usually too wide."}, "notes": ["Whether the gap is direct is left open, since the calculated cell is nearly 5 copies of a smaller one, whose bands it folds together.", "HSE06 can hold up moments and open a false gap in a compound that is really a metal, as many with one d electron or a mixed valence are.", "The remaining notes are on the crystal's structure and ground state.", "r²SCAN+U can choose the wrong magnetic order, or give one to a crystal that really has none."], "values": {"band_gap_eV": 0.96, "gap_type": null, "least_direct_gap_eV": null, "sizes_of_the_largest_moments_within_atomic_spheres_μB": {"Fe": 3.98, "O": 0.28}}, "structure": {"cell": {"a": 3.253, "b": 6.693, "c": 33.291}, "sites": [["Fe", "2a", 0, 0, 0], ["Fe", "2a", 0, 0, 0.1952], ["Fe", "2a", 0, 0, 0.3966], ["Fe", "2a", 0, 0, 0.5975], ["Fe", "2a", 0, 0, 0.798], ["Fe", "2b", 0.5, 0, 0.0895], ["Fe", "2b", 0.5, 0, 0.2961], ["Fe", "2b", 0.5, 0, 0.4967], ["Fe", "2b", 0.5, 0, 0.6976], ["Fe", "2b", 0.5, 0, 0.8989], ["O", "2a", 0, 0, 0.0587], ["F", "2a", 0, 0, 0.1346], ["F", "2a", 0, 0, 0.2553], ["F", "2a", 0, 0, 0.3365], ["F", "2a", 0, 0, 0.4566], ["F", "2a", 0, 0, 0.5383], ["F", "2a", 0, 0, 0.6569], ["F", "2a", 0, 0, 0.7376], ["F", "2a", 0, 0, 0.8578], ["F", "2a", 0, 0, 0.9392], ["F", "4e", 0.5, 0.201, 0.1957], ["F", "4e", 0.5, 0.2013, 0.397], ["F", "4e", 0.5, 0.2014, 0.7967], ["F", "4e", 0.5, 0.204, 0.997], ["F", "4e", 0.5, 0.2068, 0.5988]], "relaxed_in": "r²SCAN+U (U = 2.5 eV on Fe)", "starting_structure": "a calculated one from the Materials Project"}, "ground_state": {"method": "r²SCAN+U", "program": "dft", "energy_above_hull_meV_per_atom": 10, "band_gap_eV": 0.47, "magnetic_order": "ferrimagnetic"}, "run_times": {"this_property": ["HSE06 single point with band energies, 2 runs (30 atoms, 35 k-points, bands at 5 k-points, spin-polarised): 64 to 91 s each on 32 vCPUs (AMD EPYC).", "PBEsol+U single point, 2 runs (30 atoms, 15 k-points, spin-polarised): 20 to 26 s each on 4 vCPUs (AMD EPYC).", "PBEsol+U search for the lowest filling of the orbitals (30 atoms, 15 k-points, spin-polarised, light settings): 9.0 min on 4 vCPUs (AMD EPYC).", "Together these used 2.0 vCPU-hours."]}}